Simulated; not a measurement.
{"formula": "Ca5Ga2Sn5", "space_group": "C2/m", "property": "electric field gradients and quadrupole couplings", "method": {"name": "r²SCAN", "program": "dft", "known_error": "In our tests on 74 crystals, 83 quadrupole couplings of various elements lay typically 10% from the measured ones, and within 25% four times in five, though small ones can be far off."}, "notes": ["The gradients are for atoms at rest. Vzz is the tensor's principal value of largest size. A coupling is the size of eQVzz/h, for the isotope's tabulated quadrupole moment Q (Stone, IAEA, INDC(NDS)-0833, 2021). A site's number counts its element's sites in the structure's order.", "Spin–orbit coupling is left out, which can move the gradients at and beside Sn. In our tests it moved some heavy elements' by next to nothing, and Bi's in Bi₂Se₃ by over half."], "caution": "Some of these results are doubtful; see the notes after them.", "structure": {"cell": {"a": 16.171, "b": 4.674, "c": 11.109, "beta": 128.85}, "sites": [["Ca", "2a", 0, 0, 0], ["Ca", "4i", 0.109, 0, 0.4187], ["Ca", "4i", 0.1848, 0, 0.8262], ["Ga", "4i", 0.3608, 0, 0.7727], ["Sn", "2d", 0, 0.5, 0.5], ["Sn", "4i", 0.2555, 0, 0.3122], ["Sn", "4i", 0.4435, 0, 0.1547]], "relaxed_in": "r²SCAN", "starting_structure": "a calculated one from the Alexandria database"}, "values": {"sites": {"Ca1": {"Vzz_1e21_V_per_m2": 0.77, "asymmetry": 0.91, "isotope": "43Ca", "quadrupole_coupling_size_MHz": 0.759, "highest_NQR_line_MHz": 0.148}, "Ca2": {"Vzz_1e21_V_per_m2": 0.29, "asymmetry": 0.3, "isotope": "43Ca", "quadrupole_coupling_size_MHz": 0.282, "highest_NQR_line_MHz": 0.06}, "Ca3": {"Vzz_1e21_V_per_m2": 2.41, "asymmetry": 0.19, "isotope": "43Ca", "quadrupole_coupling_size_MHz": 2.38, "highest_NQR_line_MHz": 0.507}, "Ga": {"Vzz_1e21_V_per_m2": 5.79, "asymmetry": 0.32, "Vzz_axis": "at 87° to its shortest bond (to Sn)", "isotope": "69Ga", "quadrupole_coupling_size_MHz": 23.9, "highest_NQR_line_MHz": 12.2}, "Sn1": {"Vzz_1e21_V_per_m2": -25.9, "asymmetry": 0.54}, "Sn2": {"Vzz_1e21_V_per_m2": -13.8, "asymmetry": 0.32}, "Sn3": {"Vzz_1e21_V_per_m2": -22.2, "asymmetry": 0.76}}}, "ground_state": {"method": "r²SCAN", "program": "dft", "energy_above_hull_meV_per_atom": 90, "magnetic_order": "none"}, "notes_on_the_results": {"notes": ["By Löwdin's projections, Ga's p orbital along the axis of Vzz holds 0.72 electrons, and the two across it 0.76 each on average. These counts move charge from anions to cations, so they compare only between sites with like neighbours, and to about 0.03 electron. In our tests an imbalance of under 0.2 electron followed the gradient poorly.", "At Ca1, Ca2, Ca3, Sn1, Sn2 and Sn3, a coarser mesh of k-points may change the gradient by up to a quarter, or by 0.04 × 10²¹ V/m² where it is small.", "Where the asymmetry is near 1, Vzz's sign and axis say little.", "The remaining notes are on the crystal's structure and ground state.", "Started from a learned potential's guess instead, DFT relaxes the crystal into another form, with space group C2/m and 28.02 Å³ per atom, which is 5 meV per atom lower."]}, "run_times": {"this_property": ["r²SCAN single point with electric field gradients, 2 runs (12 atoms): 13 s (300 k-points) and 21 s (648 k-points) on 16 vCPUs (AMD EPYC).", "r²SCAN single point (12 atoms, 300 k-points): 19 s on 16 vCPUs (AMD EPYC).", "Together these used 14 vCPU-minutes."]}}